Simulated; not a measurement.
{"material": "amorphous SiO₂/largely crystalline HfO₂ with an oxide layer of Tb", "family": "dipole layers between amorphous silica and largely crystalline hafnia", "design": {"dopant": "Tb", "codopant": null, "share": 50}, "added_cations_1e14_per_cm2": {"Tb": 7.26}, "method": "Learned potentials made this structure. NEP89 quenched the two films, and PET-MAD relaxed them, and then, with every mass set to 25 u, melted the middle of the stack at 5000 K, held it at 3200 K for 4.5 ps, cooled it to 1400 K in 9 ps and then to 100 K, and relaxed it. r²SCAN in our DFT code at 500 eV (PAW, Γ point, dipole correction) then relaxed it for up to 12 steps, towards 0.12 eV/Å. Atoms tagged 0 stayed where the potentials put them, and those tagged 2 moved as one body. The undoped stacks' and crystalline oxides' values were calculated beforehand in our DFT code, with the same PAW files. A threshold shift is the vacuum step of a blank, which is the same stack with a layer of HfO₂, less this stack's. The learned potential is poor for open 4f shells, so it melted Y in place of Tb, and only the DFT relaxation tells the two apart. There Tb is trivalent, with its 4f electrons held in the core, so their levels are left out of the gap.", "check_against_measurements": "This method missed its check: for six elements, differences between mean shifts were 0.32 V off, where 0.25 was allowed and predicting no change gives 0.44. That supports a large change's direction, and not its size. The other quantities are unchecked. No measured shift was compared for Tb.", "limits": "There is no silicon channel, gate metal or fixed charge, and the layer was put at the interface by hand. The potentials have no explicit long-range electrostatics. PET-MAD's energies favour large dipoles more than r²SCAN's do, so it probably exaggerates differences between layers. The slab's free faces can set its gap. The melt's height is fixed by an assumed volume for each oxide, which the added thickness mostly repeats.", "note": "This is one small glass. Its step scatters from glass to glass by 0.6 to 1.2 V, depending on the layer, so only the mean of many is a prediction. A state's shares are as our DFT code divides it among the atoms, and another division would give other shares.", "caution": "Some of these results are doubtful; see the notes after them.", "zero_of_the_shifts": "The blank only adds HfO₂ to HfO₂, which should shift nothing, yet its vacuum step lies 0.26 ± 0.05 V from that of the stack with no layer, for an unknown cause. So the zero of these shifts is unsure by about that much, and those from the blank were mostly more negative than the measured ones.", "threshold_shift_of_all_cells_V": {"mean": -0.387, "standard_error": 0.08, "cells": 128, "mean_from_the_stack_with_no_layer": -0.123}, "r2SCAN": {"vacuum_step_hafnia_less_silica_eV": -0.569, "slab_gap_eV": 4.437, "highest_filled_state_shares": {"O": 0.95, "Si": 0.02, "Hf": 0.01, "Tb": 0.03}, "lowest_empty_state_shares": {"O": 0.45, "Si": 0.02, "Hf": 0.49, "Tb": 0.04}, "threshold_shift_V": -1.222, "largest_force_left_eV_per_angstrom": 0.238, "dopants": {"Tb": {"effective_coordination_number": 5.51, "oxygen_bond_angstrom": 2.282, "share_of_its_oxygens_on_Si": 0.32, "share_of_its_oxygens_on_Hf": 0.79}}, "Si_O_Si_bridges": 42, "oxygens_on_one_Si": 12, "O_O_bonds": 0}, "structure_from_the_learned_potentials": {"cell_angstrom": [10.5, 10.5, 29.0], "elements": "O O Si O Si O Si O O O O Si O Si O O Si O O O O O O Si O O O O Si O O O Si Si Si O O Si O O Si O Si O O Si Si O O Si O Si Si O Si Si O O O O O O O O O O O Si O O Si Si Hf O O Hf O Hf Hf O O O O O O Hf O Hf O O O O O Hf Hf O Hf Hf O O Hf Hf O O Hf Hf Hf O O Hf O Hf O O O O O O Hf Hf O O O Hf O Hf O O O O O O O O O O O O Hf O O O Hf Hf O O Tb O Tb O O Tb Tb O O Tb O O Tb O Tb O Tb O", "tags": "11100011000100101010111111001111011110100100110001010000101110011011010122222211221222221121222212211121121121211122221212121121112111112112112111111111111111111111", "positions_angstrom": [[8.792, 4.011, 12.811], [3.545, 5.43, 10.227], [0.754, 7.246, 11.245], [10.055, 2.446, 8.985], [4.059, 4.326, 6.035], [10.076, 6.903, 7.827], [3.125, 5.73, 11.779], [8.145, 1.641, 12.532], [9.13, 8.247, 5.948], [6.52, 6.773, 7.79], [8.006, 0.011, 5.88], [5.271, 9.725, 10.765], [5.602, 4.932, 5.969], [1.937, 6.441, 5.727], [1.224, 7.487, 9.75], [5.473, 0.71, 6.618], [7.564, 3.167, 12.135], [7.048, 4.171, 8.022], [7.29, 5.656, 10.297], [9.766, 10.467, 7.733], [8.91, 0.468, 10.228], [5.527, 8.351, 9.899], [4.727, 0.449, 9.834], [3.453, 1.393, 9.5], [3.809, 2.971, 9.69], [9.708, 6.87, 11.54], [3.003, 5.303, 5.189], [2.064, 6.485, 7.352], [8.226, 0.175, 11.67], [1.281, 3.548, 19.551], [1.504, 4.245, 9.056], [2.503, 9.129, 14.073], [3.913, 1.186, 6.462], [8.078, 6.844, 11.123], [7.831, 4.353, 9.509], [4.058, 9.599, 11.873], [1.479, 5.902, 11.796], [9.46, 9.825, 6.243], [7.478, 3.116, 10.5], [7.665, 1.368, 8.075], [1.809, 9.397, 5.985], [8.04, 7.949, 9.907], [6.841, 5.403, 6.967], [6.835, 9.361, 7.994], [7.445, 6.779, 12.577], [0.228, 3.625, 9.815], [6.793, 7.977, 8.849], [0.389, 10.054, 5.459], [3.007, 0.001, 5.752], [2.966, 8.646, 12.608], [3.948, 2.685, 5.743], [3.129, 4.314, 9.081], [1.074, 7.456, 8.188], [0.328, 6.162, 5.422], [9.141, 1.09, 8.749], [9.542, 6.713, 6.3], [0.605, 1.125, 12.901], [3.537, 4.511, 7.516], [2.969, 2.106, 12.76], [6.654, 10.223, 11.478], [9.459, 4.655, 9.676], [3.166, 1.264, 7.907], [1.465, 8.93, 7.548], [0.754, 3.104, 11.269], [3.668, 7.184, 12.332], [2.218, 7.992, 5.223], [9.147, 9.729, 12.547], [5.89, 9.558, 15.444], [8.254, 5.712, 6.187], [2.173, 1.067, 10.473], [6.946, 0.243, 7.124], [1.674, 1.838, 11.868], [9.821, 8.739, 23.373], [2.817, 2.242, 21.805], [8.066, 4.646, 23.8], [8.07, 0.832, 22.285], [9.815, 2.244, 21.802], [4.568, 0.832, 22.288], [1.073, 5.099, 18.177], [8.104, 1.609, 20.117], [2.818, 7.49, 21.788], [1.069, 9.884, 23.805], [4.032, 6.063, 15.532], [8.072, 9.888, 23.806], [9.819, 4.962, 21.986], [6.32, 8.74, 23.377], [6.318, 10.216, 21.996], [1.071, 6.077, 22.268], [4.967, 8.284, 19.214], [7.938, 6.144, 20.255], [4.566, 9.887, 23.811], [0.953, 1.015, 20.089], [9.824, 7.49, 21.786], [2.82, 3.495, 23.386], [6.318, 3.498, 23.381], [8.067, 2.202, 23.757], [8.03, 4.817, 17.162], [9.817, 3.496, 23.384], [9.82, 10.216, 21.99], [9.83, 8.022, 14.443], [2.438, 4.673, 14.719], [4.212, 4.618, 17.176], [4.57, 2.2, 23.762], [7.189, 3.147, 17.944], [6.274, 6.742, 19.319], [1.069, 0.831, 22.284], [9.917, 2.423, 19.579], [2.12, 4.178, 16.741], [1.069, 7.441, 23.744], [0.834, 10.324, 18.014], [1.069, 4.64, 23.802], [0.128, 9.782, 13.984], [0.062, 6.598, 17.384], [0.805, 9.522, 16.162], [6.319, 4.963, 21.98], [8.072, 7.448, 23.739], [6.314, 2.242, 21.801], [2.821, 4.96, 21.988], [3.076, 7.337, 19.641], [8.07, 6.08, 22.266], [4.34, 3.308, 18.799], [4.57, 4.644, 23.802], [2.604, 1.017, 18.06], [2.819, 8.738, 23.376], [1.195, 6.347, 19.994], [9.674, 2.507, 14.062], [1.065, 2.197, 23.758], [4.569, 5.99, 20.175], [8.588, 3.189, 15.638], [1.458, 6.353, 14.744], [6.321, 7.493, 21.787], [5.991, 5.443, 17.731], [3.553, 4.737, 12.956], [9.802, 9.131, 18.494], [5.881, 8.376, 14.352], [0.595, 3.869, 14.278], [4.572, 7.447, 23.739], [1.371, 8.551, 12.019], [6.242, 2.185, 19.483], [2.819, 10.215, 21.992], [4.294, 3.498, 15.497], [4.516, 1.061, 20.166], [4.569, 6.079, 22.267], [2.794, 2.214, 19.638], [4.511, 9.252, 16.325], [7.305, 9.496, 16.309], [6.004, 6.332, 14.17], [9.611, 4.268, 18.415], [9.755, 5.906, 13.901], [5.891, 0.638, 14.965], [7.992, 5.908, 15.375], [9.676, 7.265, 19.502], [2.602, 7.881, 15.999], [6.254, 0.764, 18.162], [2.356, 8.86, 18.497], [4.393, 10.158, 18.287], [2.969, 6.171, 18.001], [6.2, 3.491, 12.879], [7.898, 1.255, 16.666], [9.913, 1.358, 17.89], [4.791, 2.201, 13.867], [7.961, 6.898, 17.96], [9.058, 8.158, 16.498], [9.523, 0.681, 14.972]]}, "structure_after_r2SCAN": {"cell_angstrom": [10.5, 10.5, 29.0], "elements": "O O Si O Si O Si O O O O Si O Si O O Si O O O O O O Si O O O O Si O O O Si Si Si O O Si O O Si O Si O O Si Si O O Si O Si Si O Si Si O O O O O O O O O O O Si O O Si Si Hf O O Hf O Hf Hf O O O O O O Hf O Hf O O O O O Hf Hf O Hf Hf O O Hf Hf O O Hf Hf Hf O O Hf O Hf O O O O O O Hf Hf O O O Hf O Hf O O O O O O O O O O O O Hf O O O Hf Hf O O Tb O Tb O O Tb Tb O O Tb O O Tb O Tb O Tb O", "tags": "11100011000100101010111111001111011110100100110001010000101110011011010122222211221222221121222212211121121121211122221212121121112111112112112111111111111111111111", "positions_angstrom": [[8.788, 3.826, 12.687], [3.617, 5.489, 10.091], [0.791, 7.184, 11.207], [10.055, 2.446, 8.985], [4.059, 4.326, 6.035], [10.076, 6.903, 7.827], [3.225, 5.799, 11.64], [8.102, 1.488, 12.447], [9.13, 8.247, 5.948], [6.52, 6.773, 7.79], [8.006, 0.011, 5.88], [5.246, 9.718, 10.693], [5.602, 4.932, 5.969], [1.937, 6.441, 5.727], [1.294, 7.487, 9.732], [5.473, 0.71, 6.618], [7.55, 3.02, 12.042], [7.048, 4.171, 8.022], [7.266, 5.631, 10.242], [9.766, 10.467, 7.733], [8.922, 0.409, 10.187], [5.476, 8.344, 9.84], [4.765, 0.474, 9.77], [3.493, 1.43, 9.486], [3.854, 2.999, 9.675], [9.765, 6.738, 11.403], [3.003, 5.303, 5.189], [2.064, 6.485, 7.352], [8.213, 0.036, 11.591], [1.243, 3.0, 19.142], [1.52, 4.235, 9.064], [2.54, 9.053, 13.972], [3.913, 1.186, 6.462], [8.124, 6.761, 11.094], [7.822, 4.329, 9.484], [4.021, 9.733, 11.814], [1.574, 5.851, 11.711], [9.46, 9.825, 6.243], [7.475, 3.049, 10.415], [7.665, 1.368, 8.075], [1.809, 9.397, 5.985], [8.011, 7.93, 9.932], [6.841, 5.403, 6.967], [6.835, 9.361, 7.994], [7.593, 6.533, 12.561], [0.211, 3.645, 9.786], [6.793, 7.977, 8.849], [0.389, 10.054, 5.459], [3.007, 0.001, 5.752], [2.962, 8.681, 12.482], [3.948, 2.685, 5.743], [3.144, 4.326, 9.061], [1.074, 7.456, 8.188], [0.328, 6.162, 5.422], [9.141, 1.09, 8.749], [9.542, 6.713, 6.3], [0.618, 0.979, 12.755], [3.537, 4.511, 7.516], [2.761, 2.442, 12.857], [6.628, 10.169, 11.399], [9.442, 4.658, 9.62], [3.166, 1.264, 7.907], [1.465, 8.93, 7.548], [0.678, 3.111, 11.244], [3.663, 7.308, 12.014], [2.218, 7.992, 5.223], [9.101, 9.529, 12.404], [5.839, 9.17, 15.042], [8.254, 5.712, 6.187], [2.268, 1.14, 10.529], [6.946, 0.243, 7.124], [1.615, 1.894, 11.856], [9.709, 8.136, 22.985], [2.705, 1.638, 21.416], [7.954, 4.042, 23.412], [7.958, 0.228, 21.897], [9.703, 1.64, 21.414], [4.456, 0.228, 21.9], [0.942, 4.512, 17.827], [8.01, 0.98, 19.763], [2.706, 6.886, 21.4], [0.957, 9.28, 23.417], [4.047, 5.696, 15.372], [7.96, 9.284, 23.418], [9.707, 4.359, 21.597], [6.208, 8.137, 22.989], [6.206, 9.613, 21.608], [0.959, 5.474, 21.88], [4.786, 7.795, 19.004], [7.832, 5.439, 19.848], [4.454, 9.284, 23.423], [0.891, 0.452, 19.72], [9.712, 6.886, 21.397], [2.708, 2.892, 22.998], [6.206, 2.895, 22.993], [7.955, 1.598, 23.369], [8.068, 4.418, 16.926], [9.705, 2.892, 22.996], [9.708, 9.613, 21.602], [9.847, 7.756, 14.19], [2.48, 4.285, 14.397], [4.182, 4.239, 16.927], [4.458, 1.596, 23.373], [7.17, 2.699, 17.704], [6.186, 6.297, 19.054], [0.957, 0.227, 21.896], [9.803, 1.856, 19.256], [2.096, 3.708, 16.373], [0.957, 6.838, 23.356], [0.796, 9.861, 17.723], [0.957, 4.036, 23.414], [0.144, 9.523, 13.832], [-0.506, 5.719, 17.01], [0.725, 9.168, 15.858], [6.207, 4.36, 21.592], [7.96, 6.844, 23.351], [6.202, 1.639, 21.413], [2.709, 4.356, 21.6], [2.956, 6.817, 19.29], [7.958, 5.477, 21.878], [4.294, 2.808, 18.467], [4.458, 4.041, 23.414], [2.57, 0.522, 17.692], [2.707, 8.135, 22.988], [1.049, 5.792, 19.583], [9.665, 2.269, 13.904], [0.953, 1.593, 23.37], [4.405, 5.438, 19.778], [8.556, 2.956, 15.466], [1.508, 6.009, 14.535], [6.209, 6.889, 21.399], [6.004, 4.987, 17.444], [3.824, 4.889, 12.794], [9.857, 8.564, 18.17], [5.738, 8.013, 13.936], [0.556, 3.625, 14.093], [4.461, 6.843, 23.351], [1.322, 8.537, 11.973], [6.178, 1.693, 19.135], [2.707, 9.611, 21.604], [4.338, 3.165, 15.208], [4.437, 0.534, 19.808], [4.458, 5.475, 21.879], [2.759, 1.704, 19.263], [4.551, 8.806, 16.011], [7.281, 9.162, 15.838], [5.945, 5.898, 13.956], [9.536, 3.644, 18.255], [9.742, 5.635, 13.784], [5.783, 0.259, 14.61], [7.907, 5.659, 15.222], [9.516, 6.723, 19.177], [2.649, 7.506, 15.746], [6.182, 0.303, 17.795], [2.302, 8.335, 18.058], [4.352, 9.648, 17.982], [2.784, 5.682, 17.65], [6.185, 3.342, 12.785], [7.832, 0.886, 16.359], [9.813, 0.82, 17.561], [4.786, 1.873, 13.597], [7.658, 6.891, 17.822], [8.908, 7.79, 16.225], [9.508, 0.449, 14.757]]}, "notes_on_the_results": {"known_limit": "Where our DFT code holds a lanthanide's 4f shell in the core, it uses pslibrary's PAW files with an added f projector. That projector was set by agreement with VASP, so a repeat in VASP isn't wholly independent. "}, "run_times": ["melt and quench of 2 cells with the learned potential PET-MAD, 64 runs (164 atoms): 2,140 to 5,360 s each on 4 vCPUs (AMD EPYC, Intel Xeon).", "r²SCAN relaxation in our DFT code, 128 runs (164 atoms): 125 to 1,209 s each on 16 vCPUs (AMD EPYC, Intel Xeon).", "HSE06 single point in our DFT code, 4 runs (164 atoms): 485 to 1,834 s each on 16 vCPUs (AMD EPYC, Intel Xeon)."]}